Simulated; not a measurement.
{"formula": "Fr2Ag2HfSe4", "space_group": "C222", "property": "refractive index and optical absorption", "method": {"name": "r²SCAN+rVV10 by independent particles, moved to HSE06's gap, without excitons, local fields, phonons or spin–orbit coupling", "program": "dft", "known_error": "In our tests on 54 crystals with direct gaps over 1.2 eV, it missed the refractive index measured below the gap by 3% on average, while Abbe numbers were about a quarter too high, and absorption near the edge was often only half the measured."}, "notes": ["The onsets share the error of HSE06's gap. In our tests on nine compounds of Cu with an early transition metal, HSE06 was usually too wide, by 0.3 eV on average, and in two such oxides of Ag it was within 0.25.", "The remaining notes are on the crystal's structure and ground state.", "Nearly all the compounds of Fr from which the hull is built are copies of like elements' compounds, so a missing competing phase is likelier than usual.", "r²SCAN+rVV10 puts Cu's and Ag's filled d levels too high, so such a compound's gap is typically 0.6 to 1.1 eV too narrow, and can close."], "structure": {"cell": {"a": 6.302, "b": 14.491, "c": 6.292}, "sites": [["Fr", "4k", 0.25, 0.25, 0.2705], ["Ag", "2a", 0, 0, 0], ["Ag", "2c", 0.5, 0, 0.5], ["Hf", "2b", 0, 0.5, 0], ["Se", "8l", 0.2306, 0.3976, 0.7712]], "relaxed_in": "r²SCAN+rVV10", "starting_structure": "a guess, made by putting other elements into another crystal's structure, with its cell estimated from like compounds, by learned potentials and a fit to DFT's volumes"}, "values": {"refractive_index_at_long_wavelengths": 2.28, "electronic_permittivity": 5.2, "refractive_index_at_589_nm": 2.42, "refractive_index_at_589_nm_by_polarisation": {"along a": 2.44, "along b": 2.38, "along c": 2.43}, "birefringence_at_long_wavelengths": 0.048, "birefringence_at_589_nm": 0.057, "abbe_number": 12, "onset_of_direct_absorption_at_1_per_μm_eV": 3.14, "onset_above_band_gap_eV": 0.54, "onset_of_direct_absorption_at_10_per_μm_eV": 3.63, "direct_absorption_at_589_nm_per_μm": 0, "efficiency_of_an_ideal_solar_cell_0.5_μm_thick_by_direct_absorption_percent": 2.9}, "ground_state": {"method": "r²SCAN+rVV10", "program": "dft", "energy_above_hull_meV_per_atom": 0, "magnetic_order": "none"}, "notes_on_the_results": {"notes": ["Every transition is moved up by 0.55 eV, which makes the least direct gap 3.02 eV, as in HSE06. The band gap in HSE06 is 2.59 eV, and without phonons nothing is absorbed between the two.", "The transition across r²SCAN+rVV10's least direct gap, at Γ, is allowed: its Kane energy 2|p|²/m is 1.64 eV, as a mean over polarisations (0.00 along a, 4.9 along b and 0.00 along c).", "Some polarisation reaches 1 per μm at 3.03 eV, and at 3.28 eV all of them do, a spread of 0.25 eV. By axis, it is first reached at 3.25 eV along a, 3.03 eV along b and 3.28 eV along c.", "Up to 10 eV, the mean ε₂, smoothed by 0.1 eV, has peaks of 7.6 at 4.3 eV, 5.8 at 5.3 eV and 5.3 at 8.0 eV.", "Sunlight (AM1.5G) offers 5.1 mA/cm² above the band gap of 2.59 eV, of which a film 500 nm thick on a mirror, with no reflection at its front, absorbs 1.4 by direct transitions. With only the radiative loss of a perfect absorber with that gap, a film's efficiency would be 2.9%. With so indirect a gap a real film also absorbs with a phonon's help, as silicon does, and could be far more efficient."]}, "run_times": {"this_property": ["HSE06 single point with band energies (9 atoms, 36 k-points, bands at 3 k-points): 31 s on 32 vCPUs (Intel Xeon).", "r²SCAN+rVV10 single point with independent-particle optics, 2 runs (9 atoms, 64 k-points): 63 s (1 k-point for the optics, 23 empty bands) and 9.9 min (56 empty bands, k·p interpolation between the k-points) on 4 vCPUs (Intel Xeon).", "Together these used 60 vCPU-minutes."]}}